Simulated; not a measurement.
{"material": "amorphous Sb₁₈Se₈₂", "family": "infrared chalcogenide glasses", "design": {"base": "Se", "second": "Sb", "second_percent": 18, "third": null, "third_percent": 0, "fourth": null, "fourth_percent": 0}, "nominal_atomic_percent": {"Sb": 18.0, "Se": 82.0}, "method": "One cell of this glass. A learned potential (a NEP) made a melt of about 100 atoms at 1400 K. The DFT code then cooled it on r²SCAN+rVV10's own forces, from 1200 to 300 K at 14 K/ps under 0.3 GPa, at Γ, with large-core PAW datasets, a cutoff of 300 eV, a smearing of 0.15 eV, steps of 10 fs and a loose convergence of the electrons. It then relaxed the atoms and the volume at 0 K, with its usual datasets. One cell's values scatter about the glass's. The load was chosen to bring six trial glasses near their measured densities when a learned potential cooled them. So fast a quench leaves more disorder than a real glass has, and the composition may really crystallise or unmix. The DFT code calculated the cells in r²SCAN+rVV10 at Γ, without spin. A cell counts as relaxed if no force is over 0.15 eV/Å. A learned potential proposes how the ions follow a strain or a field, and directions in which it slides are pinned. That can leave one cell's modulus a fifth too high. The moduli are Voigt's averages, an upper bound. Neighbours are counted within 0.4 Å of the sum of their covalent radii but not across four-membered rings, and their means are over the atoms. The mean bond length averages each kind of bond's median. The formation energy is from the elements' crystals, in the same build and at the same cutoff but on their own k-meshes, with no correction. The electrons' responses are plain r²SCAN's. ε∞ and the Born charges are by perturbation theory, on a shifted 2×2×2 mesh. The spectrum is the DFT code's, of independent electrons on a 2×2×2 mesh, with the empty bands raised by HSE06's shift. Tauc's line is fitted where α is 100,000 to 400,000 per cm. The index is at 1550 nm, from that spectrum alone. The index leaves out the defects' absorption, below the Tauc gap or under 0.25 eV in r²SCAN. From that cut up to the foot of the range of Tauc's fit, or to 0.2 eV above the cut if that is higher, ε₂ is capped by a curve of Tauc's form, (1 − cut/E)², which is scaled to meet the spectrum there, so that ε₂ falls to zero with no step. That shape is a choice. The cut, and the share of ε₂ that the cap keeps, are the whole glass's. A nearly gapless cell's index can be a fifth from the others'. In plain r²SCAN this cell's gap is 0.78 eV at Γ, but 0.39 eV on the spectrum's mesh, so a gap at Γ overstates its band gap.", "check_against_measurements": "None of these values has been checked against measurements.", "atoms_in_the_cell": {"Sb": 18, "Se": 82}, "density_g_per_cm3": 4.663, "youngs_modulus_gpa": null, "mean_coordination": 2.22, "mean_bond_length_angstrom": 2.497, "formation_energy_ev_per_atom": -0.028, "static_dielectric_constant": 13.194, "refractive_index": 2.886, "tauc_gap_ev": 1.301, "bulk_modulus_gpa": null, "shear_modulus_gpa": null, "electronic_dielectric_constant": 9.124, "hse06_gap_between_levels_at_gamma_ev": 1.213, "failures": [], "structure_relaxed_by_dft": {"cubic_cell_side_angstrom": 14.559, "positions_angstrom": {"Sb": [[8.596, 12.387, 5.338], [1.664, 7.997, 0.214], [10.152, 10.894, 12.853], [9.899, 8.362, 1.209], [4.754, 3.821, 13.502], [3.995, 5.669, 2.014], [10.379, 4.809, 9.934], [7.921, 13.342, 9.147], [2.379, 2.616, 8.096], [1.539, 0.865, 2.015], [7.043, 9.231, 3.347], [2.252, 8.275, 4.466], [5.33, 6.77, 6.022], [7.347, 13.327, 2.025], [9.823, 7.36, 7.153], [13.352, 3.695, 7.779], [12.615, 6.601, 13.525], [9.025, 2.45, 6.284]], "Se": [[6.83, 1.188, 9.06], [7.425, 8.954, 0.756], [5.885, 4.275, 7.051], [3.319, 10.841, 9.777], [11.606, 13.896, 14.153], [7.776, 11.938, 13.276], [13.148, 11.825, 11.31], [8.263, 1.026, 0.991], [6.396, 6.678, 3.573], [9.878, 13.901, 10.786], [1.574, 5.519, 0.69], [6.956, 14.235, 4.408], [12.607, 9.127, 5.877], [14.375, 6.243, 11.614], [9.596, 8.914, 3.768], [14.119, 9.122, 7.698], [1.06, 4.864, 7.977], [1.192, 10.662, 7.007], [3.007, 5.903, 5.231], [11.198, 7.621, 11.568], [11.01, 10.66, 0.703], [2.994, 13.619, 12.425], [8.561, 4.873, 5.28], [7.023, 3.239, 12.289], [1.235, 0.617, 12.694], [9.714, 4.714, 14.541], [10.553, 2.981, 3.075], [4.717, 0.302, 9.504], [9.236, 8.414, 12.645], [10.295, 13.454, 3.602], [9.678, 13.756, 7.289], [8.542, 10.101, 9.8], [4.202, 7.1, 9.51], [14.29, 3.639, 4.006], [2.144, 11.623, 1.098], [14.249, 8.788, 1.819], [8.489, 14.141, 12.649], [10.312, 5.223, 3.701], [5.211, 9.087, 12.414], [1.899, 2.151, 14.342], [10.423, 9.605, 8.621], [3.395, 12.063, 4.783], [4.938, 2.51, 1.282], [13.511, 1.042, 2.108], [13.291, 13.414, 1.227], [12.457, 0.776, 12.598], [8.296, 5.144, 12.691], [14.147, 5.916, 4.403], [0.975, 12.7, 8.24], [4.224, 2.868, 6.186], [7.797, 9.008, 6.375], [4.936, 0.209, 11.92], [6.474, 10.042, 8.071], [5.57, 6.041, 14.508], [13.453, 14.022, 10.715], [0.98, 0.589, 5.423], [3.553, 8.32, 2.062], [3.13, 5.446, 10.76], [11.346, 2.177, 5.136], [10.15, 2.508, 8.656], [0.516, 11.048, 12.46], [1.727, 9.661, 10.982], [3.916, 3.355, 10.072], [1.974, 3.075, 3.363], [11.681, 11.306, 6.162], [13.07, 6.902, 2.49], [13.056, 2.923, 10.313], [7.129, 2.694, 2.167], [0.153, 3.925, 11.677], [5.172, 11.153, 11.316], [5.004, 13.828, 0.889], [4.25, 9.4, 5.523], [11.821, 4.137, 13.644], [14.108, 14.118, 7.156], [8.393, 6.192, 8.939], [12.285, 12.227, 4.04], [1.571, 11.523, 3.546], [12.177, 5.993, 8.349], [6.097, 7.645, 10.793], [4.426, 11.51, 0.913], [5.985, 12.062, 7.099], [3.158, 14.545, 5.714]]}}, "notes_on_the_results": {"why_null": "Values of youngs_modulus_gpa, bulk_modulus_gpa and shear_modulus_gpa that aren't known to be sound are left out."}, "run_times": ["melt and quench on a learned NEP in LAMMPS, and an anneal on PET-MAD-S 1.6, of which only 4 hot melts are used here, 6 runs (100 atoms): 727 to 842 s each on 4 vCPUs (Intel Xeon).", "r²SCAN+rVV10 dynamics in the DFT code, for one of a quench's four stages, 16 runs (100 atoms): 172 to 290 s each on one H100.", "r²SCAN+rVV10 relaxation, 4 runs (100 atoms): 373 to 1,116 s each on 8 vCPUs (Intel Xeon).", "r²SCAN optical spectrum and HSE06 levels in the DFT code, 4 runs (100 atoms): 121 to 778 s each on 16 vCPUs (AMD EPYC, Intel Xeon).", "r²SCAN+rVV10 elastic constants in the DFT code, with the ions' moves proposed by the learned potential PET-MAD-S 1.6, 4 runs (100 atoms): 208 to 418 s each on 16 vCPUs (AMD EPYC, Intel Xeon).", "r²SCAN response to a field in the DFT code, 4 runs (100 atoms): 21 to 31 s each on one H100.", "r²SCAN+rVV10 force constants in the DFT code, along moves proposed by the learned potential PET-MAD-S 1.6, 4 runs (100 atoms): 139 to 266 s each on 16 vCPUs (AMD EPYC)."]}